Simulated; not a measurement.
{"conductor": "IrSi (MnP type)", "space_group": "Pnma (62)", "shape": "a free-standing wire along [010]", "atoms_in_the_bare_cut's_repeat": "Ir5Si5", "nominal_diameter_nm_at_r²SCAN's_lattice": 0.74, "series": ["The wires of IrSi (MnP type) along [010]", "Conductors' bare wires of about 0.8 nm in diameter"], "about": "The ballistic conductance counts the channels that are open along the current, with the atoms at rest. It's the most that this perfect periodic structure could pass, with ideal contacts, and isn't a resistivity: a real line conducts far less once it's longer than a mean free path, and roughness can scatter its surface's states most.", "method": "Plane-wave PAW DFT in VASP, in r²SCAN, PBEsol, RPBE and PBEsol+SOC, at 450 eV, with the datasets Si and Ir, about 11 Å of vacuum and no dipole correction. The structure is r²SCAN's, and in PBEsol and RPBE it's scaled evenly to that method's own bulk volume, without being relaxed again. PBEsol+SOC adds spin–orbit coupling to PBEsol's converged potential, without further self-consistency. The self-consistent run, which gives the work function, has a Gaussian smearing of 0.06 eV, and k-points that span 60 Å or more. In its fixed potential we took the bands and their slopes at 77 k-points in r²SCAN, on a mesh that is 4 times as fine near the Fermi level. Our own script then continued each level linearly across its cell of that mesh, found the chemical potential at 300 K, and averaged the number of open channels over the electrons' energies. The bulk's values are calculated likewise, along the same direction. The nominal diameter and cross-section are those of a cylinder that holds the conductor's atoms at the bulk's mean volume for an atom. The excess energy is at 0 K, over as much of the bulk crystal as its atoms make. 1 fΩ m² is 10⁻¹⁵ Ω m², and one quantum is 77.5 µS.", "structure_found_by": "Of the round cuts of about this diameter through the crystal, we took the one that breaks the fewest bonds for its girth and keeps near the formula, by a count of bonds and not by DFT. It keeps r²SCAN's bulk lattice along its axis, in the shortest repeat. PBEsol relaxed all its atoms, both as cut and from a shaken start with no symmetry. The shaken one ended no lower, to within 5 meV, so r²SCAN then relaxed the other. Longer repeats and other packings weren't searched, so it needn't be the lowest form, and a real wire might reconstruct or break up. r²SCAN's relaxation has 0.1 eV of smearing, and k-points that span 80 Å or more. With those it also tried a start with parallel moments and one with mixed signs. The cell is 0.004 eV lower with moments, so it was relaxed again with them, and the other methods start from those. Each method's final run also started from larger moments, whose state is taken, with no further relaxation, if it's over 3 meV lower. r²SCAN was also searched again with its final run's settings, from parallel and mixed moments, and the lowest settled state is taken if it's over 3 meV lower, in that method alone and with no further relaxation. Another magnetic order may be lower still.", "tests": "Our sums gave free electrons' exact conductance within 1% in one, two and three dimensions, but they can miscount at a node or a small gap, usually upwards, unless the mesh there is very fine. Several metals' bulk conductances are within about 1% of those that a second code, our DFT code, gave by another method, and CoSi's and CuAl2's within 3%. A finer mesh moved most tested bulks' by at most about 1%. In six wires, of Cu, Ru, Mo, NiAl, CoSi and NbAs, a cutoff of 600 eV, 5 Å more vacuum or denser k-points in the self-consistent run moved r²SCAN's conductance by at most 1.3%, its excess energy by 0.2% and its work function by 0.09 eV (2%). Two other settings matter more. ", "lab_check": "The conductance hasn't been checked against measurements. The work functions missed our check, on 24 clean faces of ten elements, in films of 1.5 nm or more, against Derry, Kern and Worth's recommended values (as arXiv:1902.07811 quotes them). On average r²SCAN's were 0.28 eV (5.9%) off, PBEsol's 0.20 eV (4.2%) and RPBE's 0.41 eV (8.7%), mostly too low, where our mark was 5%. Their changes between faces were 38 to 43% off, against a mark of 35%, though about 89% had the right sign.", "doubts": ["Some of these results are doubtful; see the notes after them."], "results": {"r²SCAN": {"ballistic_conductance_along": {"[010]": {"in_quanta_of_2e2_over_h": 2.97, "per_area_of_the_cross_section_per_fOhm_m2": 0.528, "the_bulk's_per_fOhm_m2": 0.681, "over_the_bulk's": 0.775, "quanta_with_the_chemical_potential_shifted_by_eV": {"-0.2": 2.25, "-0.1": 2.91, "+0.1": 4.44, "+0.2": 4.37}, "percent_in_the_up_spin": 59, "conductivity_over_the_bulk's_if_all_states_had_one_lifetime": 0.462}}, "density_of_states_at_the_chemical_potential_per_eV_and_atom_of_the_conductor": 0.423, "the_bulk's_density_of_states": 0.323, "work_function_eV": 4.58, "excess_energy_eV_per_atom": 1.252, "excess_energy_per_nominal_surface_J_m2": 2.63, "moments_in_the_atoms'_spheres_muB": {"least": -0.03, "most": 0.34, "sum": 0.63}}, "PBEsol": {"lengths_scaled_by": 0.9965, "ballistic_conductance_along": {"[010]": {"in_quanta_of_2e2_over_h": 3.9, "per_area_of_the_cross_section_per_fOhm_m2": 0.7, "the_bulk's_per_fOhm_m2": 0.693, "over_the_bulk's": 1.01, "quanta_with_the_chemical_potential_shifted_by_eV": {"-0.2": 2.5, "-0.1": 3.16, "+0.1": 4.33, "+0.2": 4.34}, "conductivity_over_the_bulk's_if_all_states_had_one_lifetime": 0.691}}, "density_of_states_at_the_chemical_potential_per_eV_and_atom_of_the_conductor": 0.553, "the_bulk's_density_of_states": 0.352, "work_function_eV": 4.65, "excess_energy_eV_per_atom": 1.301, "excess_energy_per_nominal_surface_J_m2": 2.75, "moments_in_the_atoms'_spheres_muB": "none"}, "RPBE": {"lengths_scaled_by": 1.0094, "ballistic_conductance_along": {"[010]": {"in_quanta_of_2e2_over_h": 3.92, "per_area_of_the_cross_section_per_fOhm_m2": 0.684, "the_bulk's_per_fOhm_m2": 0.676, "over_the_bulk's": 1.01, "quanta_with_the_chemical_potential_shifted_by_eV": {"-0.2": 2.15, "-0.1": 3.01, "+0.1": 4.51, "+0.2": 4.15}, "conductivity_over_the_bulk's_if_all_states_had_one_lifetime": 0.637}}, "density_of_states_at_the_chemical_potential_per_eV_and_atom_of_the_conductor": 0.63, "the_bulk's_density_of_states": 0.371, "work_function_eV": 4.46, "excess_energy_eV_per_atom": 1.05, "excess_energy_per_nominal_surface_J_m2": 2.17, "moments_in_the_atoms'_spheres_muB": "none"}, "PBEsol+SOC": {"lengths_scaled_by": 0.9965, "ballistic_conductance_along": {"[010]": {"in_quanta_of_2e2_over_h": 3.43, "per_area_of_the_cross_section_per_fOhm_m2": 0.615, "the_bulk's_per_fOhm_m2": 0.68, "over_the_bulk's": 0.905, "quanta_with_the_chemical_potential_shifted_by_eV": {"-0.2": 2.98, "-0.1": 3.7, "+0.1": 4.03, "+0.2": 3.93}, "conductivity_over_the_bulk's_if_all_states_had_one_lifetime": 0.538}}, "density_of_states_at_the_chemical_potential_per_eV_and_atom_of_the_conductor": 0.511, "the_bulk's_density_of_states": 0.356}}, "agreement_on_the_conductance_per_area": {"[010]": {"range_across_methods_as_percent_of_their_mean": 27, "it_is": "within 3% of the bulk's in at least one method"}}, "inside_the_wire": {"about": "In r²SCAN. The shares of the conductance along [010] weigh each state by its projections on the atoms' spheres, which favour d orbitals.", "a_bond_joins_atoms_of_the_ideal_cut_within_A": 2.89, "percent_of_the_bulk's_bonds_lost": 32, "mean_change_in_a_bond's_length_percent": -2.3, "widest_distance_across_between_nuclei_A": 6.6, "percent_of_atoms_that_lost_a_bond": 80, "percent_of_the_conductance_on_those": 83}, "structure_in_r²SCAN": {"repeat_A": [[3.2566, 0.0, 0.0]], "currents'_directions": {"[010]": [1.0, 0.0, 0.0]}, "atoms_A": [["Ir", 2.442, 3.916, 8.299], ["Si", 2.442, 5.59, 6.481], ["Ir", 0.814, 3.922, 6.001], ["Si", 0.814, 2.155, 7.51], ["Si", 0.814, 4.924, 9.768], ["Ir", 2.442, 6.577, 8.743], ["Ir", 0.814, 6.76, 5.33], ["Si", 0.814, 7.586, 7.421], ["Si", 2.442, 2.879, 10.438], ["Ir", 2.442, 1.192, 8.818]], "their_moments_muB": [0.09, 0.0, -0.02, 0.0, 0.0, 0.08, 0.07, -0.01, 0.0, 0.31]}, "notes_on_the_results": {"doubts": ["It has moments in r²SCAN, unlike the bulk in these runs. r²SCAN tends to overestimate a metal's moments, so they may be too large or spurious.", "The methods differ by over half on the largest moment, which is part of their spread.", "Its moments gain only 4 meV, on few k-points, and weren't checked on denser ones, which removed some such gains in other wires."]}, "run_times": ["r²SCAN relaxation of a bulk crystal, in VASP, 2 runs (8 atoms): 68 to 396 s each on 16 vCPUs (AMD EPYC).", "r²SCAN bands of a bulk crystal, in VASP (8 atoms): 623 s on 32 vCPUs (AMD EPYC).", "PBEsol relaxation of a bulk crystal, in VASP, 2 runs (8 atoms): 51 to 245 s each on 16 vCPUs (AMD EPYC).", "PBEsol bands of a bulk crystal, in VASP (8 atoms): 391 s on 32 vCPUs (AMD EPYC).", "RPBE relaxation of a bulk crystal, in VASP, 2 runs (8 atoms): 37 to 242 s each on 16 vCPUs (AMD EPYC).", "RPBE bands of a bulk crystal, in VASP (8 atoms): 320 s on 32 vCPUs (AMD EPYC).", "PBEsol bands with spin–orbit coupling of a bulk crystal, in VASP (8 atoms): 1,345 s on 32 vCPUs (Intel Xeon).", "PBEsol relaxation of a wire, in VASP, 2 runs (10 atoms): 141 to 142 s each on 16 vCPUs (AMD EPYC).", "r²SCAN relaxation of a wire, in VASP, 2 runs (10 atoms): 448 to 728 s each on 16 vCPUs (AMD EPYC).", "r²SCAN single point of a wire, in VASP, 5 runs (10 atoms): 266 to 625 s each on 16 vCPUs (AMD EPYC, Intel Xeon).", "r²SCAN bands of a wire, in VASP (10 atoms): 1,582 s on 16 vCPUs (Intel Xeon).", "r²SCAN single point of a bulk crystal, in VASP (8 atoms): 158 s on 16 vCPUs (AMD EPYC).", "PBEsol bands of a wire, in VASP (10 atoms): 801 s on 16 vCPUs (AMD EPYC).", "PBEsol single point of a wire, in VASP (10 atoms): 132 s on 16 vCPUs (AMD EPYC).", "PBEsol single point of a bulk crystal, in VASP (8 atoms): 155 s on 16 vCPUs (AMD EPYC).", "RPBE bands of a wire, in VASP (10 atoms): 669 s on 16 vCPUs (Intel Xeon).", "RPBE single point of a wire, in VASP (10 atoms): 139 s on 16 vCPUs (AMD EPYC).", "RPBE single point of a bulk crystal, in VASP (8 atoms): 89 s on 16 vCPUs (Intel Xeon).", "PBEsol bands with spin–orbit coupling of a wire, in VASP (10 atoms): 1,170 s on 16 vCPUs (AMD EPYC)."]}